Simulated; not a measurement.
{"material": "amorphous Mg₀.₅Y₀.₅O₀.₉₁N₀.₂₃ on monolayer WS₂", "family": "amorphous insulators on monolayer channels", "design": {"channel": "WS2", "host": "Y", "guest": "Mg", "share": 0.5, "nitrogen": 0.2}, "what": "one periodic stack of amorphous Mg₀.₅Y₀.₅O₀.₉₁N₀.₂₃ and monolayer WS₂, with two interfaces", "formula": "Mg29W12Y29H8N13O57S24", "method": "A stack is periodic, with one perfect trigonal prismatic sheet of 12 formula units between the two faces of a film of the insulator. The film was melted and quenched alone by the learned potential PET-MAD, with every mass set to 25 u, and four hydrogens on each face, which extra anions balance (two H₂O in an oxide). Restraints kept it within 21 Å, the anions apart, and each hydrogen on an anion near its face. That potential, with D3's dispersion, laid the sheet on the film and set the stack's height. Then r²SCAN+rVV10 relaxed its atoms for up to about eight steps at Γ, and r²SCAN at one other k-point lined up the sheet and the film's middle by the potentials at their atoms. The insulator's edges are medians over 6 cells of the glass alone, which PET-MAD quenched and r²SCAN relaxed. They are from PBE0 with 1/ε∞ of exact exchange, in one snapshot of PET-MAD's zero-point and 300 K vibrations. The sheet is cut from the 2H crystal, as r²SCAN+rVV10 relaxes that. Its edges are the free sheet's in HSE06, each moved as spin–orbit coupling moves r²SCAN's. The code is our DFT code, but for the crystal, the spin–orbit shifts and the glass's ε∞, which are VASP's.", "check_against_measurements": {"summary": "This method failed its check, against 20 barriers for holes by photoemission on MoS₂ and WS₂ of one or more layers. A change of insulator was 1.31 eV off (root mean square), where 0.5 was allowed and predicting no change gives 1.28. The values were 1.0 eV off, and the worst, one each of TiO₂ and ZnO, 2.5 eV. Three changes of channel on silica were 0.95 eV off, against 0.57. Six conduction edges by internal photoemission were from 0.4 eV too low to 1.4 eV too high. These figures are from before hydrogen was tethered to the anions in the melt. The channel's gap, which the barrier for electrons subtracts, is unchecked, as are the density, the permittivity and the bonds.", "properties": {}}, "caveats": ["The barriers rest on the dipoles of the film's faces, which the potential and the assumed amount of hydrogen set, and the standard errors leave that out. The potential feels no long-range field, and nothing keeps a film unpolarised. So a stack's barriers are for the film's middle, between faces whose own can differ by 2 eV. An insulator that is grown on a sheet may meet it quite differently, and its screening of the sheet's gap isn't included.", "A stack has a gap if r²SCAN gives it over 0.3 eV at its one k-point. The others are averaged in, and the mean is unsound if they are the majority.", "By our own rule, a cell is partly crystallised if its cations' strongest Bragg peak is over half a perfect crystal's. Glassy ones have 0.15 to 0.4 of it, and some lie between.", "The hybrid's gaps of these glasses can miss those of real films by about 2 eV either way. Silica's is 9.9 eV against a measured 8.9 (Afanas'ev and Stesmans, 2000).", "The quick quench leaves defects in some films, such as molecules of water, or silicon with under four anions."], "against_photoemission": "This very pair wasn't compared. In the check's Y₂O₃ on monolayer WS₂, the barrier for holes is 1.40 eV below one group's measured value. Nitrogen moves the valence edge, and this design may miss by another amount.", "this_stack": {"electron_barrier_ev": 2.24, "hole_barrier_ev": -0.372, "r2scan_gap_at_one_k_point_ev": 0.351}, "mean_of_all_stacks": {"electron_barrier_ev": null, "hole_barrier_ev": null, "percent_with_a_gap": 31.25}, "partly_crystallised": false, "strongest_bragg_peak_of_the_cations": 0.217, "closest_pair_across_without_hydrogen": {"atoms": "S–O", "angstrom": 2.66}, "hydrogens_on_no_anion": 0, "oxygens_with_two_or_more_hydrogens": 0, "quench_ps": 14.7, "structure_from_learned_potential": {"lattice_angstrom": [[10.97, 0.0, 0.0], [-5.485, 9.5, 0.0], [0.0, 0.0, 24.734]], "sites_fractional": [["W", 0.1469, 0.6402, 0.0475], ["S", 0.8133, 0.3053, 0.9843], ["S", 0.8168, 0.3108, 0.1112], ["W", 0.3154, 0.9748, 0.0489], ["S", 0.9817, 0.6418, 0.9834], ["S", 0.9804, 0.6409, 0.1101], ["W", 0.1478, 0.1404, 0.0467], ["S", 0.8136, 0.8086, 0.9832], ["S", 0.8129, 0.8048, 0.1093], ["W", 0.311, 0.47, 0.0446], ["S", 0.98, 0.1385, 0.984], ["S", 0.9817, 0.1403, 0.1108], ["W", 0.4822, 0.8071, 0.0485], ["S", 0.1426, 0.4726, 0.9832], ["S", 0.1481, 0.4721, 0.109], ["W", 0.4808, 0.3068, 0.0464], ["S", 0.1502, 0.9741, 0.9842], ["S", 0.1461, 0.9739, 0.1106], ["W", 0.6463, 0.639, 0.0455], ["S", 0.3135, 0.3049, 0.9826], ["S", 0.314, 0.3078, 0.1093], ["W", 0.814, 0.9738, 0.048], ["S", 0.4789, 0.6414, 0.9827], ["S", 0.475, 0.6331, 0.1073], ["W", 0.6478, 0.1411, 0.049], ["S", 0.319, 0.8093, 0.9876], ["S", 0.3137, 0.8055, 0.1117], ["W", 0.8145, 0.4746, 0.0464], ["S", 0.4812, 0.1382, 0.9849], ["S", 0.4812, 0.1428, 0.1117], ["W", 0.981, 0.8073, 0.0466], ["S", 0.6471, 0.473, 0.9822], ["S", 0.6474, 0.4748, 0.1094], ["W", 0.9796, 0.3052, 0.0474], ["S", 0.6483, 0.976, 0.9862], ["S", 0.6481, 0.9733, 0.112], ["Mg", 0.4127, 0.6413, 0.853], ["O", 0.4057, 0.0081, 0.3569], ["O", 0.1955, 0.1196, 0.3673], ["O", 0.1156, 0.8884, 0.6844], ["N", 0.9199, 0.7793, 0.3801], ["O", 0.2427, 0.4357, 0.3746], ["O", 0.0638, 0.6449, 0.7675], ["Mg", 0.2795, 0.052, 0.6524], ["Mg", 0.1809, 0.9741, 0.8697], ["O", 0.4185, 0.9825, 0.5386], ["Mg", 0.9233, 0.5233, 0.3522], ["Mg", 0.3996, 0.1426, 0.7898], ["Mg", 0.9773, 0.4515, 0.2291], ["O", 0.4893, 0.3873, 0.3819], ["O", 0.7008, 0.5743, 0.4679], ["O", 0.3973, 0.4919, 0.5012], ["N", 0.3731, 0.2071, 0.7078], ["O", 0.9558, 0.5028, 0.4464], ["Y", 0.288, 0.3281, 0.4414], ["Mg", 0.64, 0.652, 0.6537], ["Y", 0.6073, 0.9159, 0.4575], ["O", 0.5822, 0.791, 0.6621], ["N", 0.6884, 0.1167, 0.2711], ["Y", 0.6804, 0.6866, 0.3924], ["Y", 0.9795, 0.6724, 0.8461], ["N", 0.2056, 0.801, 0.8777], ["N", 0.9094, 0.1978, 0.8434], ["O", 0.274, 0.1769, 0.8669], ["Y", 0.9004, 0.284, 0.6411], ["Y", 0.194, 0.2581, 0.6863], ["O", 0.1192, 0.3815, 0.4818], ["O", 0.9529, 0.1327, 0.676], ["Mg", 0.2442, 0.4843, 0.5447], ["O", 0.2205, 0.9604, 0.7912], ["N", 0.7795, 0.9265, 0.7693], ["O", 0.5413, 0.5662, 0.7199], ["O", 0.1648, 0.5895, 0.2185], ["O", 0.1249, 0.8546, 0.2824], ["N", 0.4166, 0.8067, 0.2757], ["Mg", 0.7613, 0.5035, 0.5905], ["Y", 0.588, 0.1688, 0.6949], ["N", 0.5875, 0.8379, 0.8679], ["O", 0.8275, 0.719, 0.689], ["O", 0.9934, 0.2891, 0.2558], ["Mg", 0.4672, 0.0348, 0.2774], ["O", 0.9922, 0.5156, 0.6505], ["O", 0.4033, 0.9787, 0.6607], ["Y", 0.9408, 0.6833, 0.4718], ["Mg", 0.1821, 0.565, 0.783], ["O", 0.2997, 0.7008, 0.6736], ["Mg", 0.5724, 0.8976, 0.7907], ["O", 0.1899, 0.091, 0.5934], ["O", 0.1062, 0.1111, 0.4824], ["Y", 0.4465, 0.8399, 0.6102], ["O", 0.595, 0.7383, 0.2054], ["Mg", 0.5375, 0.3943, 0.7091], ["O", 0.6184, 0.5654, 0.5862], ["N", 0.7442, 0.3399, 0.3654], ["Y", 0.7282, 0.7657, 0.5412], ["Y", 0.0318, 0.1496, 0.5624], ["O", 0.1384, 0.6621, 0.3541], ["N", 0.6466, 0.8911, 0.3702], ["O", 0.8756, 0.2285, 0.5526], ["Y", 0.1683, 0.8836, 0.3672], ["O", 0.4934, 0.2464, 0.2815], ["O", 0.5314, 0.2358, 0.8549], ["O", 0.8795, 0.932, 0.2536], ["O", 0.854, 0.4471, 0.862], ["O", 0.0977, 0.1526, 0.7655], ["Y", 0.6197, 0.4558, 0.8431], ["N", 0.1471, 0.3578, 0.6123], ["Mg", 0.9661, 0.8335, 0.6287], ["N", 0.9329, 0.6978, 0.5634], ["Y", 0.6455, 0.1485, 0.5473], ["Y", 0.969, 0.0084, 0.4103], ["O", 0.7842, 0.8681, 0.463], ["O", 0.7993, 0.6385, 0.7972], ["O", 0.1683, 0.8566, 0.4644], ["Y", 0.21, 0.3158, 0.8263], ["Y", 0.2632, 0.0544, 0.5152], ["O", 0.337, 0.4254, 0.2666], ["Y", 0.3638, 0.6086, 0.2248], ["Y", 0.0171, 0.9287, 0.7578], ["Y", 0.8559, 0.5307, 0.7208], ["Mg", 0.9186, 0.3198, 0.4806], ["Mg", 0.6983, 0.3298, 0.285], ["Y", 0.2769, 0.8472, 0.7318], ["O", 0.5249, 0.0454, 0.7711], ["Mg", 0.7666, 0.9644, 0.6597], ["Mg", 0.5067, 0.4432, 0.3003], ["Y", 0.8922, 0.7368, 0.2812], ["O", 0.2453, 0.6703, 0.5565], ["O", 0.6757, 0.3545, 0.5353], ["Mg", 0.9089, 0.1469, 0.7573], ["O", 0.658, 0.6494, 0.3064], ["Mg", 0.7117, 0.7209, 0.7539], ["Y", 0.7221, 0.2366, 0.8182], ["Y", 0.8276, 0.9651, 0.8607], ["O", 0.4372, 0.4785, 0.838], ["O", 0.3819, 0.7266, 0.7803], ["N", 0.8699, 0.5244, 0.2698], ["Y", 0.183, 0.557, 0.4209], ["Y", 0.6542, 0.8759, 0.2772], ["Mg", 0.3025, 0.8086, 0.4985], ["Mg", 0.991, 0.3833, 0.8836], ["O", 0.8209, 0.2672, 0.7316], ["Mg", 0.1943, 0.7241, 0.2737], ["Mg", 0.0749, 0.6486, 0.5906], ["Mg", 0.4044, 0.1898, 0.352], ["Mg", 0.5309, 0.4367, 0.5251], ["O", 0.68, 0.091, 0.6322], ["Mg", 0.429, 0.8327, 0.358], ["O", 0.2176, 0.4464, 0.7323], ["O", 0.4248, 0.2483, 0.4815], ["Mg", 0.1692, 0.5126, 0.6619], ["O", 0.6516, 0.3679, 0.7653], ["O", 0.6914, 0.3936, 0.6586], ["Y", 0.1497, 0.2797, 0.313], ["O", 0.8676, 0.9293, 0.5971], ["O", 0.5914, 0.8586, 0.5421], ["Mg", 0.4197, 0.6455, 0.7152], ["Y", 0.6456, 0.3556, 0.4381], ["Y", 0.754, 0.1487, 0.3612], ["O", 0.3787, 0.7654, 0.4354], ["O", 0.9614, 0.1791, 0.3721], ["O", 0.7079, 0.1516, 0.4583], ["O", 0.9815, 0.8862, 0.8513], ["O", 0.1869, 0.4953, 0.8542], ["H", 0.7065, 0.1265, 0.2303], ["H", 0.8974, 0.2116, 0.2614], ["H", 0.6632, 0.7222, 0.1875], ["H", 0.9345, 0.9921, 0.2243], ["H", 0.3732, 0.2138, 0.8777], ["H", 0.2189, 0.7604, 0.9123], ["H", 0.5544, 0.8709, 0.9003], ["H", 0.2951, 0.8301, 0.8562]]}, "structure_after_r2scan": {"lattice_angstrom": [[10.97, 0.0, 0.0], [-5.485, 9.5, 0.0], [0.0, 0.0, 24.734]], "sites_fractional": [["W", 0.1667, 0.5993, 0.0528], ["S", 0.8343, 0.2673, 0.9893], ["S", 0.8348, 0.2685, 0.1167], ["W", 0.3349, 0.9331, 0.0539], ["S", 0.0009, 0.6015, 0.989], ["S", 0.0004, 0.599, 0.1168], ["W", 0.1674, 0.1002, 0.0538], ["S", 0.8342, 0.7665, 0.9899], ["S", 0.8326, 0.7642, 0.1176], ["W", 0.3328, 0.4303, 0.0507], ["S", 0.0002, 0.0989, 0.9899], ["S", 0.0012, 0.101, 0.1174], ["W", 0.5033, 0.7664, 0.0531], ["S", 0.1642, 0.4319, 0.9884], ["S", 0.169, 0.4328, 0.1156], ["W", 0.501, 0.2663, 0.0527], ["S", 0.1677, 0.9348, 0.9911], ["S", 0.1677, 0.9332, 0.1175], ["W", 0.667, 0.5985, 0.0527], ["S", 0.3338, 0.2634, 0.9888], ["S", 0.335, 0.2679, 0.1164], ["W", 0.8344, 0.933, 0.0543], ["S", 0.5015, 0.6001, 0.9882], ["S", 0.4961, 0.5932, 0.1142], ["W", 0.6675, 0.1009, 0.0533], ["S", 0.3372, 0.7667, 0.991], ["S", 0.3351, 0.7645, 0.1166], ["W", 0.8344, 0.4346, 0.0525], ["S", 0.5, 0.0982, 0.9895], ["S", 0.5009, 0.1005, 0.1171], ["W", 0.0003, 0.7662, 0.0538], ["S", 0.6672, 0.4332, 0.9886], ["S", 0.6678, 0.433, 0.1165], ["W", 0.0002, 0.2662, 0.0531], ["S", 0.6707, 0.9354, 0.9906], ["S", 0.6674, 0.9347, 0.1171], ["Mg", 0.408, 0.6464, 0.8504], ["O", 0.3996, 0.0254, 0.3548], ["O", 0.1885, 0.135, 0.3663], ["O", 0.1119, 0.8953, 0.6827], ["N", 0.9116, 0.7867, 0.376], ["O", 0.2367, 0.4498, 0.3723], ["O", 0.0632, 0.6508, 0.7666], ["Mg", 0.2756, 0.0586, 0.6509], ["Mg", 0.1776, 0.983, 0.8684], ["O", 0.4075, 0.9961, 0.5381], ["Mg", 0.9163, 0.5494, 0.3521], ["Mg", 0.3927, 0.1451, 0.7889], ["Mg", 0.9732, 0.4664, 0.2321], ["O", 0.4838, 0.4037, 0.3803], ["O", 0.6945, 0.5888, 0.4661], ["O", 0.3948, 0.5078, 0.5], ["N", 0.3673, 0.2126, 0.7079], ["O", 0.951, 0.5202, 0.4438], ["Y", 0.2807, 0.3438, 0.44], ["Mg", 0.6424, 0.6642, 0.652], ["Y", 0.6011, 0.9298, 0.4533], ["O", 0.578, 0.7988, 0.6571], ["N", 0.6824, 0.1356, 0.2689], ["Y", 0.6743, 0.6998, 0.3893], ["Y", 0.9834, 0.6809, 0.8441], ["N", 0.2079, 0.8159, 0.8836], ["N", 0.8973, 0.1983, 0.842], ["O", 0.2706, 0.1856, 0.863], ["Y", 0.8935, 0.295, 0.6386], ["Y", 0.1841, 0.2567, 0.6807], ["O", 0.1159, 0.4002, 0.4787], ["O", 0.9426, 0.1373, 0.671], ["Mg", 0.2381, 0.4976, 0.5426], ["O", 0.2127, 0.9594, 0.7912], ["N", 0.7709, 0.9287, 0.7706], ["O", 0.5407, 0.5751, 0.7178], ["O", 0.1573, 0.605, 0.2161], ["O", 0.1186, 0.8747, 0.28], ["N", 0.4091, 0.8263, 0.2723], ["Mg", 0.7556, 0.5116, 0.5875], ["Y", 0.5844, 0.176, 0.6936], ["N", 0.5791, 0.8411, 0.8696], ["O", 0.8265, 0.7291, 0.6885], ["O", 0.9878, 0.3027, 0.2554], ["Mg", 0.4615, 0.0543, 0.2759], ["O", 0.992, 0.5255, 0.6515], ["O", 0.3994, 0.9857, 0.6601], ["Y", 0.934, 0.697, 0.4716], ["Mg", 0.1812, 0.5703, 0.7798], ["O", 0.2957, 0.7066, 0.6715], ["Mg", 0.5669, 0.9032, 0.7913], ["O", 0.1838, 0.1048, 0.5941], ["O", 0.0984, 0.1252, 0.4814], ["Y", 0.4392, 0.8497, 0.6071], ["O", 0.5891, 0.7422, 0.205], ["Mg", 0.5326, 0.401, 0.7064], ["O", 0.6137, 0.5735, 0.5847], ["N", 0.742, 0.3591, 0.363], ["Y", 0.7104, 0.7715, 0.5373], ["Y", 0.0206, 0.1564, 0.561], ["O", 0.1332, 0.6795, 0.3506], ["N", 0.6399, 0.9071, 0.3664], ["O", 0.869, 0.2397, 0.5497], ["Y", 0.1607, 0.8986, 0.3656], ["O", 0.4853, 0.2626, 0.2797], ["O", 0.5303, 0.2447, 0.8538], ["O", 0.8766, 0.9574, 0.255], ["O", 0.854, 0.4561, 0.8617], ["O", 0.0875, 0.1529, 0.7614], ["Y", 0.6218, 0.4644, 0.8397], ["N", 0.1408, 0.3671, 0.6098], ["Mg", 0.9606, 0.8412, 0.6261], ["N", 0.9308, 0.7041, 0.5628], ["Y", 0.6381, 0.158, 0.5442], ["Y", 0.9632, 0.022, 0.4092], ["O", 0.7766, 0.878, 0.4594], ["O", 0.8032, 0.6494, 0.796], ["O", 0.16, 0.8731, 0.4621], ["Y", 0.2156, 0.3266, 0.8172], ["Y", 0.2553, 0.0689, 0.5142], ["O", 0.3285, 0.4381, 0.2656], ["Y", 0.3556, 0.6235, 0.2267], ["Y", 0.0115, 0.9299, 0.7563], ["Y", 0.854, 0.5392, 0.7186], ["Mg", 0.9149, 0.3363, 0.4784], ["Mg", 0.6908, 0.3459, 0.2831], ["Y", 0.274, 0.8533, 0.7298], ["O", 0.5202, 0.0517, 0.7704], ["Mg", 0.7574, 0.9748, 0.6509], ["Mg", 0.4986, 0.4564, 0.2992], ["Y", 0.8872, 0.758, 0.2792], ["O", 0.2419, 0.6848, 0.554], ["O", 0.6695, 0.365, 0.5316], ["Mg", 0.8996, 0.1469, 0.7538], ["O", 0.6492, 0.6647, 0.302], ["Mg", 0.708, 0.726, 0.7533], ["Y", 0.7162, 0.2418, 0.8158], ["Y", 0.8222, 0.9693, 0.8589], ["O", 0.4394, 0.4879, 0.8353], ["O", 0.3796, 0.7317, 0.7783], ["N", 0.8612, 0.5424, 0.2666], ["Y", 0.1771, 0.573, 0.4174], ["Y", 0.6481, 0.8949, 0.2751], ["Mg", 0.2944, 0.8239, 0.4961], ["Mg", 0.9882, 0.3863, 0.8777], ["O", 0.8146, 0.2703, 0.73], ["Mg", 0.1878, 0.7449, 0.2703], ["Mg", 0.0733, 0.6586, 0.5913], ["Mg", 0.3966, 0.2055, 0.3507], ["Mg", 0.5237, 0.4461, 0.5236], ["O", 0.6731, 0.1005, 0.6288], ["Mg", 0.4222, 0.8508, 0.3551], ["O", 0.2143, 0.4475, 0.731], ["O", 0.4154, 0.2602, 0.4791], ["Mg", 0.1662, 0.5172, 0.6617], ["O", 0.65, 0.3773, 0.7629], ["O", 0.6903, 0.4, 0.656], ["Y", 0.1419, 0.2893, 0.3124], ["O", 0.8584, 0.932, 0.5926], ["O", 0.5871, 0.8785, 0.5388], ["Mg", 0.4218, 0.6575, 0.7117], ["Y", 0.6396, 0.3695, 0.4359], ["Y", 0.7524, 0.1679, 0.359], ["O", 0.3717, 0.7824, 0.4326], ["O", 0.9573, 0.1947, 0.3727], ["O", 0.7006, 0.1653, 0.4549], ["O", 0.9771, 0.8914, 0.8537], ["O", 0.1837, 0.4986, 0.8514], ["H", 0.698, 0.141, 0.2278], ["H", 0.8904, 0.2263, 0.2596], ["H", 0.6259, 0.6827, 0.2165], ["H", 0.9326, 0.0187, 0.2261], ["H", 0.3695, 0.2252, 0.8747], ["H", 0.2283, 0.7831, 0.9189], ["H", 0.5483, 0.8772, 0.9019], ["H", 0.2928, 0.838, 0.86]]}, "definitions": "The barrier for holes is the channel's valence edge less the insulator's, and that for electrons is the insulator's conduction edge less the channel's. By our own rule, the glass's valence edge passes over one filled level for every 20 anions, which in oxides usually puts it 0.2 to 0.7 eV under the highest, and with nitrogen can put it further. Its conduction edge passes over up to as many empty levels that are spread over fewer than ten atoms.", "notes_on_the_results": {"why_null": "Most of this design's stacks have no gap, so charge can cross their interfaces and pin the line-up. The mean barriers are left null, as are those of each stack with no gap."}, "run_times": ["r²SCAN and HSE06 on the channel in our DFT code, 2 runs (3 to 12 atoms): 22 to 28 s each on 16 vCPUs (AMD EPYC, Intel Xeon).", "melt, quench and vibrations of the glass with PET-MAD, 6 runs (111 atoms): 2,197 to 2,276 s each on 4 vCPUs (AMD EPYC).", "r²SCAN relaxation of the glass in our DFT code, 6 runs (111 atoms): 124 to 615 s each on 16 vCPUs (AMD EPYC, Intel Xeon).", "levels of the glass in our DFT code, once with HSE06 and twice with dielectric-dependent PBE0, 6 runs (111 atoms): 266 to 409 s each on 16 vCPUs (AMD EPYC).", "melt and quench of the film with PET-MAD, 16 runs (136 atoms): 1,553 to 2,861 s each on 4 vCPUs (AMD EPYC).", "relaxation of the sheet on the film with PET-MAD and D3, 16 runs (172 atoms): 192 to 574 s each on 4 vCPUs (AMD EPYC, Intel Xeon).", "r²SCAN+rVV10 relaxation of the stack in our DFT code, 16 runs (172 atoms): 74 to 234 s each on 16 vCPUs (AMD EPYC)."]}